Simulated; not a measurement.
{"material": "amorphous SiO₂/largely crystalline HfO₂ with an oxide layer of 50% Lu and 50% Y", "family": "dipole layers between amorphous silica and largely crystalline hafnia", "design": {"dopant": "Lu", "codopant": "Y", "share": 50}, "added_cations_1e14_per_cm2": {"Lu": 3.63, "Y": 3.63}, "method": "Learned potentials made this structure. NEP89 quenched the two films, and PET-MAD relaxed them, and then, with every mass set to 25 u, melted the middle of the stack at 5000 K, held it at 3200 K for 4.5 ps, cooled it to 1400 K in 9 ps and then to 100 K, and relaxed it. r²SCAN at 500 eV (PAW, Γ point, dipole correction) then relaxed it for up to 12 steps, towards 0.12 eV/Å. Atoms tagged 0 stayed where the potentials put them, and those tagged 2 moved as one body. The undoped stacks' and crystalline oxides' values were calculated beforehand in the DFT code, with the same PAW files. A threshold shift is the vacuum step of a blank, which is the same stack with a layer of HfO₂, less this stack's.", "check_against_measurements": "This method missed its check: for six elements, differences between mean shifts were 0.32 V off, where 0.25 was allowed and predicting no change gives 0.44. That supports a large change's direction, and not its size. The other quantities are unchecked. No measured shift was compared for Lu. Measured with Y alone, in other stacks: −0.14 V for 0.1 nm of its oxide, and −0.22 V for 0.7 nm (Zheng et al., IEEE Transactions on Electron Devices, 2022).", "limits": "There is no silicon channel, gate metal or fixed charge, and the layer was put at the interface by hand. The potentials have no explicit long-range electrostatics. PET-MAD's energies favour large dipoles more than r²SCAN's do, so it probably exaggerates differences between layers. The slab's free faces can set its gap. The melt's height is fixed by an assumed volume for each oxide, which the added thickness mostly repeats.", "note": "This is one small glass. Its step scatters from glass to glass by 0.6 to 1.2 V, depending on the layer, so only the mean of many is a prediction. A state's shares are as the DFT code divides it among the atoms, and another division would give other shares.", "zero_of_the_shifts": "The blank only adds HfO₂ to HfO₂, which should shift nothing, yet its vacuum step lies 0.26 ± 0.05 V from that of the stack with no layer, for an unknown cause. So the zero of these shifts is unsure by about that much, and those from the blank were mostly more negative than the measured ones.", "threshold_shift_of_all_cells_V": {"mean": -0.373, "standard_error": 0.077, "cells": 128, "mean_from_the_stack_with_no_layer": -0.108}, "r2SCAN": {"vacuum_step_hafnia_less_silica_eV": -1.391, "slab_gap_eV": 4.228, "highest_filled_state_shares": {"O": 0.92, "Si": 0.01, "Hf": 0.02, "Lu": 0.04, "Y": 0.0}, "lowest_empty_state_shares": {"O": 0.46, "Si": 0.01, "Hf": 0.41, "Lu": 0.03, "Y": 0.09}, "threshold_shift_V": -0.202, "largest_force_left_eV_per_angstrom": 0.058, "dopants": {"Lu": {"effective_coordination_number": 4.66, "oxygen_bond_angstrom": 2.165, "share_of_its_oxygens_on_Si": 0.33, "share_of_its_oxygens_on_Hf": 0.78}, "Y": {"effective_coordination_number": 4.86, "oxygen_bond_angstrom": 2.223, "share_of_its_oxygens_on_Si": 0.3, "share_of_its_oxygens_on_Hf": 0.75}}, "Si_O_Si_bridges": 43, "oxygens_on_one_Si": 11, "O_O_bonds": 0}, "structure_from_the_learned_potentials": {"cell_angstrom": [10.5, 10.5, 29.0], "elements": "O O O Si O O Si O O Si Si Si O O Si Si O Si O Si O Si Si Si O O Si O Si O O O Si Si O O Si O O Si O O Si O O O O O O O O O O Si O Si Si O O Si O O O O O O O O Si O O O O O O O Hf Hf Hf Hf Hf Hf O Hf O Hf O O O O Hf O Hf O O O Hf O O Hf O O O O O O Hf Hf O O O O Hf Hf O O O O O O O O O O Hf O O O O O Hf Hf Hf Hf O Hf O Hf O O O O O Hf Lu O Y O O O O Lu O O Lu O Y O Y Y Lu O O O", "tags": "10010000100000111011110111110010001010000100001011110011000110000111010121122221211111121222112222112211111121212121211121222121221122221212122111111111111111111111", "positions_angstrom": [[5.024, 9.308, 18.003], [1.394, 6.51, 7.347], [8.62, 4.161, 5.089], [9.687, 7.606, 10.985], [8.257, 10.079, 8.629], [5.277, 7.773, 5.561], [3.845, 8.242, 6.129], [9.301, 0.424, 6.528], [4.392, 7.006, 12.166], [4.896, 7.31, 8.84], [1.675, 0.043, 8.715], [8.517, 4.153, 8.217], [9.757, 8.275, 7.261], [2.667, 0.768, 7.678], [7.244, 9.368, 9.85], [5.935, 1.287, 11.383], [4.435, 0.457, 11.69], [6.628, 7.547, 6.415], [3.822, 6.59, 9.717], [2.787, 0.617, 11.617], [3.753, 2.319, 9.527], [9.678, 3.968, 13.771], [4.367, 3.67, 6.132], [1.98, 5.502, 13.405], [9.631, 10.201, 14.258], [6.902, 5.588, 11.731], [8.319, 4.999, 11.322], [1.909, 0.098, 12.83], [2.022, 5.938, 5.964], [6.277, 7.185, 7.982], [5.759, 8.516, 9.798], [3.202, 4.806, 5.998], [3.911, 0.792, 6.667], [8.727, 9.536, 7.178], [6.256, 2.016, 9.793], [3.847, 7.892, 7.733], [9.596, 8.594, 13.835], [3.892, 2.138, 5.709], [4.679, 3.568, 7.721], [0.535, 7.675, 8.067], [0.061, 2.708, 6.258], [6.545, 1.427, 12.967], [7.195, 4.681, 5.76], [7.486, 8.92, 6.347], [1.434, 8.998, 8.311], [0.747, 5.16, 5.247], [8.055, 8.06, 13.858], [3.81, 9.864, 5.886], [0.037, 7.386, 9.614], [6.919, 10.465, 10.981], [9.906, 2.387, 14.196], [10.339, 7.779, 15.066], [7.202, 4.192, 7.297], [10.064, 4.243, 5.909], [9.446, 6.14, 11.577], [3.432, 6.175, 11.244], [5.148, 2.332, 8.65], [7.341, 6.294, 5.698], [0.371, 0.977, 8.514], [3.705, 3.093, 10.912], [2.203, 0.058, 10.228], [2.702, 7.331, 5.375], [9.688, 4.899, 7.36], [8.979, 2.593, 8.334], [5.714, 4.137, 5.282], [8.862, 3.826, 12.332], [2.62, 2.277, 11.815], [8.326, 4.669, 9.718], [9.943, 1.676, 7.382], [1.952, 6.245, 11.947], [5.21, 1.019, 7.663], [10.206, 8.456, 12.294], [10.021, 0.818, 23.911], [8.197, 8.243, 10.611], [8.259, 9.694, 18.076], [1.272, 3.211, 21.895], [3.024, 4.628, 22.376], [1.272, 1.966, 23.483], [8.278, 7.21, 23.486], [8.284, 8.419, 19.686], [6.524, 4.629, 22.375], [4.278, 5.696, 15.257], [2.315, 6.591, 14.562], [6.454, 5.749, 18.762], [3.416, 4.612, 10.857], [1.105, 0.758, 14.57], [6.797, 4.512, 20.344], [8.283, 8.46, 21.903], [7.219, 1.621, 16.29], [1.274, 5.739, 22.096], [10.025, 9.874, 22.389], [1.275, 8.46, 21.903], [1.142, 2.989, 19.823], [1.295, 3.965, 18.108], [10.028, 8.507, 23.865], [3.023, 8.509, 23.859], [8.273, 1.963, 23.481], [3.022, 3.261, 23.851], [2.993, 4.237, 20.218], [8.163, 3.014, 19.816], [10.022, 3.259, 23.856], [4.773, 0.49, 22.092], [10.129, 9.675, 20.17], [6.675, 7.289, 20.004], [3.311, 6.875, 16.756], [9.862, 7.17, 19.934], [3.124, 5.397, 18.255], [4.512, 2.69, 19.773], [4.775, 5.743, 22.088], [9.911, 1.924, 19.387], [6.521, 3.26, 23.847], [2.97, 9.194, 20.201], [3.021, 9.877, 22.385], [6.114, 3.301, 16.846], [3.028, 6.066, 23.904], [6.532, 9.752, 20.234], [8.275, 0.487, 22.097], [9.958, 4.331, 20.234], [6.002, 5.529, 16.742], [2.065, 9.66, 15.307], [3.023, 0.82, 23.907], [7.846, 4.001, 18.064], [1.271, 0.488, 22.098], [4.771, 3.216, 21.892], [6.523, 9.878, 22.384], [5.551, 3.741, 15.025], [6.525, 6.066, 23.903], [4.517, 6.569, 19.131], [8.279, 3.211, 21.895], [8.276, 5.74, 22.092], [1.158, 8.255, 19.776], [4.867, 8.473, 19.729], [4.772, 1.966, 23.477], [4.776, 7.213, 23.482], [10.024, 6.064, 23.908], [10.025, 4.626, 22.38], [0.932, 8.836, 17.811], [1.275, 7.211, 23.487], [2.722, 1.898, 14.886], [6.526, 8.508, 23.856], [2.72, 1.812, 19.291], [4.774, 8.465, 21.9], [6.521, 0.82, 23.905], [1.679, 7.986, 16.03], [2.627, 2.323, 16.962], [5.117, 2.883, 11.694], [10.009, 5.597, 18.498], [0.648, 4.641, 13.619], [4.997, 4.145, 18.56], [4.77, 1.89, 17.547], [3.358, 4.603, 13.646], [6.397, 0.29, 18.081], [0.767, 1.247, 16.566], [8.165, 6.76, 17.891], [6.374, 7.401, 12.466], [3.386, 4.292, 16.546], [10.179, 0.159, 18.065], [5.812, 6.732, 14.453], [4.405, 2.545, 13.734], [7.704, 6.507, 15.558], [8.096, 1.268, 14.37], [1.548, 6.487, 18.845], [6.473, 1.921, 19.603], [8.79, 4.784, 14.855]]}, "structure_after_r2SCAN": {"cell_angstrom": [10.5, 10.5, 29.0], "elements": "O O O Si O O Si O O Si Si Si O O Si Si O Si O Si O Si Si Si O O Si O Si O O O Si Si O O Si O O Si O O Si O O O O O O O O O O Si O Si Si O O Si O O O O O O O O Si O O O O O O O Hf Hf Hf Hf Hf Hf O Hf O Hf O O O O Hf O Hf O O O Hf O O Hf O O O O O O Hf Hf O O O O Hf Hf O O O O O O O O O O Hf O O O O O Hf Hf Hf Hf O Hf O Hf O O O O O Hf Lu O Y O O O O Lu O O Lu O Y O Y Y Lu O O O", "tags": "10010000100000111011110111110010001010000100001011110011000110000111010121122221211111121222112222112211111121212121211121222121221122221212122111111111111111111111", "positions_angstrom": [[5.022, 9.148, 17.874], [1.394, 6.51, 7.347], [8.62, 4.161, 5.089], [9.677, 7.568, 10.968], [8.257, 10.079, 8.629], [5.277, 7.773, 5.561], [3.845, 8.242, 6.129], [9.301, 0.424, 6.528], [4.345, 6.922, 12.151], [4.896, 7.31, 8.84], [1.675, 0.043, 8.715], [8.517, 4.153, 8.217], [9.757, 8.275, 7.261], [2.667, 0.768, 7.678], [7.25, 9.359, 9.842], [5.935, 1.29, 11.342], [4.448, 0.431, 11.665], [6.628, 7.547, 6.415], [3.855, 6.526, 9.692], [2.8, 0.556, 11.596], [3.746, 2.269, 9.504], [9.675, 3.879, 13.72], [4.367, 3.67, 6.132], [1.964, 5.417, 13.337], [9.631, 10.112, 14.24], [6.888, 5.541, 11.739], [8.304, 4.963, 11.312], [1.934, -0.016, 12.787], [2.022, 5.938, 5.964], [6.277, 7.185, 7.982], [5.755, 8.504, 9.808], [3.202, 4.806, 5.998], [3.911, 0.792, 6.667], [8.727, 9.536, 7.178], [6.273, 2.041, 9.78], [3.847, 7.892, 7.733], [9.578, 8.51, 13.813], [3.892, 2.138, 5.709], [4.679, 3.568, 7.721], [0.535, 7.675, 8.067], [0.061, 2.708, 6.258], [6.53, 1.416, 12.926], [7.195, 4.681, 5.76], [7.486, 8.92, 6.347], [1.434, 8.998, 8.311], [0.747, 5.16, 5.247], [8.029, 8.01, 13.82], [3.81, 9.864, 5.886], [0.036, 7.361, 9.606], [6.922, 10.474, 10.949], [9.905, 2.294, 14.126], [10.302, 7.671, 15.033], [7.202, 4.192, 7.297], [10.064, 4.243, 5.909], [9.429, 6.105, 11.562], [3.394, 6.11, 11.197], [5.148, 2.332, 8.65], [7.341, 6.294, 5.698], [0.371, 0.977, 8.514], [3.655, 3.045, 10.884], [2.216, 0.008, 10.212], [2.702, 7.331, 5.375], [9.688, 4.899, 7.36], [8.979, 2.593, 8.334], [5.714, 4.137, 5.282], [8.853, 3.767, 12.287], [2.59, 2.208, 11.789], [8.299, 4.672, 9.708], [9.943, 1.676, 7.382], [1.91, 6.188, 11.894], [5.21, 1.019, 7.663], [10.202, 8.401, 12.283], [10.007, 0.65, 23.793], [8.196, 8.225, 10.593], [8.235, 9.561, 17.947], [1.258, 3.044, 21.777], [3.01, 4.461, 22.258], [1.258, 1.798, 23.365], [8.264, 7.043, 23.368], [8.265, 8.263, 19.552], [6.51, 4.462, 22.258], [4.278, 5.612, 15.172], [2.28, 6.489, 14.506], [6.434, 5.626, 18.681], [3.328, 4.553, 10.794], [1.109, 0.646, 14.502], [6.791, 4.367, 20.234], [8.269, 8.292, 21.786], [7.201, 1.513, 16.222], [1.26, 5.571, 21.978], [10.011, 9.707, 22.271], [1.261, 8.293, 21.785], [1.126, 2.864, 19.706], [1.285, 3.838, 17.985], [10.014, 8.339, 23.748], [3.009, 8.341, 23.741], [8.259, 1.796, 23.363], [3.008, 3.093, 23.733], [2.971, 4.101, 20.101], [8.154, 2.876, 19.7], [10.008, 3.092, 23.738], [4.759, 0.323, 21.974], [10.101, 9.53, 20.053], [6.653, 7.154, 19.924], [3.318, 6.762, 16.672], [9.85, 7.022, 19.812], [3.112, 5.286, 18.147], [4.504, 2.552, 19.655], [4.761, 5.575, 21.97], [9.899, 1.793, 19.276], [6.507, 3.092, 23.729], [2.956, 9.048, 20.095], [3.007, 9.709, 22.267], [6.094, 3.204, 16.764], [3.014, 5.898, 23.786], [6.508, 9.617, 20.107], [8.261, 0.319, 21.979], [9.947, 4.195, 20.114], [5.986, 5.428, 16.658], [2.039, 9.53, 15.23], [3.009, 0.653, 23.789], [7.832, 3.883, 17.96], [1.257, 0.321, 21.98], [4.757, 3.049, 21.775], [6.509, 9.71, 22.266], [5.578, 3.654, 14.938], [6.511, 5.899, 23.786], [4.498, 6.438, 19.043], [8.265, 3.043, 21.777], [8.262, 5.572, 21.974], [1.128, 8.121, 19.661], [4.85, 8.34, 19.615], [4.758, 1.798, 23.359], [4.762, 7.045, 23.364], [10.01, 5.897, 23.79], [10.011, 4.458, 22.263], [0.92, 8.751, 17.724], [1.261, 7.044, 23.369], [2.721, 1.784, 14.821], [6.512, 8.341, 23.738], [2.696, 1.679, 19.188], [4.76, 8.297, 21.782], [6.507, 0.652, 23.787], [1.664, 7.87, 15.973], [2.609, 2.214, 16.882], [5.077, 2.865, 11.654], [9.991, 5.455, 18.355], [0.644, 4.542, 13.556], [4.988, 4.021, 18.472], [4.754, 1.761, 17.466], [3.344, 4.521, 13.569], [6.374, 0.158, 17.963], [0.761, 1.135, 16.487], [8.141, 6.655, 17.815], [6.327, 7.37, 12.424], [3.425, 4.169, 16.456], [10.141, 0.039, 17.95], [5.805, 6.674, 14.402], [4.4, 2.463, 13.685], [7.691, 6.418, 15.493], [8.09, 1.184, 14.313], [1.515, 6.378, 18.675], [6.472, 1.787, 19.486], [8.808, 4.689, 14.823]]}, "run_times": ["melt and quench of 2 cells with the learned potential PET-MAD, 64 runs (164 atoms): 2,047 to 5,212 s each on 4 vCPUs (AMD EPYC, Intel Xeon).", "r²SCAN relaxation, 128 runs (164 atoms): 135 to 1,045 s each on 16 vCPUs (AMD EPYC, Intel Xeon).", "HSE06 single point, 4 runs (164 atoms): 810 to 1,024 s each on 16 vCPUs (Intel Xeon)."]}